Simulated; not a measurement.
{"formula": "CaMg2N2", "space_group": "P-3m1", "property": "point defect", "of": {"defect": "Mg on Ca's site"}, "method": {"name": "HSE06 supercell at one k-point, with the atoms held where r²SCAN left them after a search in PBEsol, and corrected for its size", "program": "VASP 6.6.1, with our DFT code for the band gap and the permittivities, and pydefect 0.10.1 for the correction", "known_error": "This sort of defect wasn't checked systematically, but donors' levels deeper than 0.1 eV were 0.3 eV from measured ones on average, and anion vacancies' 0.5 eV; it binds localised holes less deeply than our study in r²SCAN, by up to 2 eV in the widest gaps."}, "notes": ["Charges from +2 to −2 were calculated, in a supercell of 90 atoms whose images lie 10.6 Å apart. There, at one mean-value k-point, away from Γ, VASP relaxed 16 defect structures with PBEsol, and then, with r²SCAN, the best at each charge that the defect held. A relaxation stops, often at its first step in the second functional, once it is predicted to gain under 4 meV more in the first or 8 meV in the second, and that gain is counted. One that runs out of steps may have up to 50 meV left. The size correction (after Kumagai and Oba) uses a static permittivity of 13 to 21 by axis.", "An electron that might trap itself beside it wasn't sought. Only the nearest neighbours are listed, so longer bonds may be left out.", "The remaining notes are on the crystal's structure and ground state.", "The gap in r²SCAN is typically 20 to 30% too narrow, by our tests."], "caution": "Some of these results are doubtful; see the notes after them.", "values": {"host_band_gap_eV": 3.25, "stable_charges": [0], "transition_levels": []}, "structure": {"cell": {"a": 3.53, "c": 6.056}, "sites": [["Ca", "1a", 0, 0, 0], ["Mg", "2d", "1/3", "2/3", 0.3598], ["N", "2d", "1/3", "2/3", 0.7331]], "relaxed_in": "r²SCAN", "starting_structure": "a calculated one from the Materials Project"}, "ground_state": {"method": "r²SCAN", "program": "our DFT code", "energy_above_hull_meV_per_atom": 0, "magnetic_order": "none"}, "notes_on_the_results": {"notes": ["VASP then ran HSE06 on two of the defect's structures and on the perfect cell, with the atoms held. Those are the states that were stable in r²SCAN or might become so, and the hybrid hasn't tested any other charge. The valence-band top is the perfect cell's highest level, moved by r²SCAN's step from its k-point to the true top, and the gap of 3.3 eV is HSE06's by our DFT code.", "The defect is neutral at every Fermi level, with no level found in the gap. No positive state was found to be stable in the gap (though the crossing (+1/0) lies only 0.21 eV inside the valence band). No negative state was found to be stable in the gap.", "Counting from the valence-band top, the study from r²SCAN's energies, in the same gap, has (+1/0) at 0.02 eV. That study's energy at a charge of +1 isn't plain r²SCAN's, whose self-interaction tends to spread a carrier. The trapped hole's energy is taken from its orbital, as calculated in the same structure without that carrier.", "At a charge of 0, it has 6 N at 2.53 to 2.62 Å and 6 Mg at 2.93 to 2.96 Å, where Ca had 6 N at 2.60 Å and 6 Mg at 2.98 Å.", "HSE06 often makes so wide a gap too narrow, by a few tenths of an eV or, in the widest, by over 2 eV, so levels may lie further from one edge or both than is given, and one just inside the true gap may be missed."]}, "run_times": {"this_property": ["Our DFT code, r²SCAN single point (5 atoms, 196 k-points): 4 s on 4 vCPUs (AMD EPYC).", "Our DFT code, HSE06 single point with band energies (5 atoms, 196 k-points, bands at 2 k-points): 14 s on 16 vCPUs (AMD EPYC).", "Our DFT code, r²SCAN single point with band energies (5 atoms, 320 k-points, bands at 4 k-points): 5 s on 4 vCPUs (AMD EPYC).", "Our DFT code, r²SCAN DFPT Γ-point phonons, permittivity and Born charges with their ground state (5 atoms, 288 k-points, further k-points of its own for the field's response): 13 s on 16 vCPUs (AMD EPYC).", "pydefect, finite-size charge corrections, 19 runs: 2 to 5 s each on 4 vCPUs (AMD EPYC), summing to 57 s.", "Its runs, timed or not, include those on the perfect crystal, and the semilocal search for the defect's structures."]}}